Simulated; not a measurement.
{"formula": "BaCaGa4O8", "space_group": "Imm2", "property": "point defect", "of": {"defect": "N on O's site", "site": ["O", "8e", 0.2047, 0.3345, 0.5918]}, "method": {"name": "r²SCAN supercell at one k-point, searched from several starting structures in PBEsol, corrected for its size, and set against HSE06's band edges", "program": "VASP 6.6.1, with our DFT code for the band edges and the permittivity, and pydefect 0.10.1 for the correction", "known_error": "Twenty-four acceptors' levels were 0.26 eV from measured ones on average, and mostly too deep; formation energies were 0.5 eV off for Schottky and Frenkel pairs, nearly all in halides, and a like calculation of neutral oxygen vacancies was 0.8 eV off."}, "notes": ["Only the nearest neighbours are listed, so longer bonds may be left out.", "The remaining notes are on the crystal's structure and ground state.", "The gap in r²SCAN is typically 20 to 30% too narrow, by our tests."], "caution": "Some of these results are doubtful; see the notes after them.", "values": {"stable_charges": null, "transition_levels": null, "formation_energy_with_fermi_level_at_valence_band_top_eV": null, "formation_energy_with_fermi_level_in_mid_gap_eV": null}, "structure": {"cell": {"a": 8.235, "b": 9.185, "c": 5.159}, "sites": [["Ba", "2a", 0, 0, 0], ["Ca", "2b", 0, 0.5, 0.4207], ["Ga", "8e", 0.2084, 0.3325, 0.9495], ["O", "4c", 0.1925, 0, 0.5633], ["O", "4d", 0, 0.3262, 0.0786], ["O", "8e", 0.2047, 0.3345, 0.5918]], "relaxed_in": "r²SCAN", "starting_structure": "a measured one from the Crystallography Open Database"}, "ground_state": {"method": "r²SCAN", "program": "our DFT code", "energy_above_hull_meV_per_atom": 0, "magnetic_order": "none"}, "notes_on_the_results": {"notes": ["Charges from +3 to −1 were calculated, in a supercell of 56 atoms whose images lie 9.7 Å apart. There, at one mean-value k-point, away from Γ, VASP relaxed 19 defect structures with PBEsol, and then, with r²SCAN, the best at each charge that the defect held. A relaxation stops, often at its first step in the second functional, once it is predicted to gain under 4 meV more in the first or 8 meV in the second, and that gain is counted. One that runs out of steps may have up to 50 meV left. The size correction (after Kumagai and Oba) uses a static permittivity of 10.9 to 11.9 by axis. Of three sites it is on the one that is lowest at a charge of −1, by 0.02 and 0.07 eV in PBEsol. Its other charges were started only there, and on another site its levels may differ.", "The band edges are HSE06's, by our DFT code, 4.9 eV apart. Aligned by the mean electrostatic potential, HSE06's valence-band top lies 0.77 eV below r²SCAN's, and its conduction-band bottom 0.34 eV above r²SCAN's, whose gap is 3.81 eV with the supercell's settings. Unless it is said below, a deep level stays put while those edges move, so its depth changes by that edge's shift.", "The defect's levels aren't settled, since at a charge of +3 the whole cell rearranged. Started from the same rearrangement, the perfect supercell gains nothing that matters in PBEsol, so the rearrangement is the defect's own, and reaches too far for this cell.", "The study goes on without counting those runs of the defect, so none of the numbers below is settled. As the Fermi level rises through the gap, the defect's charge goes from +3 to +2, then 0, then −1. (+3/+2) lies 0.32 eV above the valence-band top and 4.61 eV below the conduction-band bottom. (+2/0) lies 1.19 eV above the valence-band top and 3.74 eV below the conduction-band bottom. It takes more than one electron at once (negative U), and there the charge +1 lies 0.34 eV higher. (0/−1) lies 2.86 eV above the valence-band top and 2.06 eV below the conduction-band bottom. A missing state could only deepen the acceptor level.", "At a charge of −1, it has 2 Ga at 1.83 Å and 1 Ca at 2.37 Å, where O had 2 Ga at 1.85 Å and 1 Ca at 2.44 Å. At a charge of 0, with one unpaired electron and 83% of the atoms' spin on one N, it has 2 Ga at 1.89 Å and 1 Ca at 2.44 Å, where O had 2 Ga at 1.85 Å and 1 Ca at 2.44 Å. At a charge of +2, with one unpaired electron and 89% of the atoms' spin on one N and one O, it has 1 O at 1.37 Å and 2 Ga at 2.01 to 2.04 Å, where O had 2 Ga at 1.85 Å and 1 Ca at 2.44 Å (of which 1 Ca is now 2.76 Å away), and lies 1.0 Å off the site, and one O atom has moved 1.3 Å towards the defect's site. At a charge of +3, it has 1 O at 1.26 Å, where O had 2 Ga at 1.85 Å and 1 Ca at 2.44 Å (of which 1 Ca is now 3.00 Å away and 2 Ga are now 2.07 Å away), and lies 1.0 Å off the site, and one O atom has moved 1.5 Å towards the defect's site.", "Formation energy, not settled: 2.33 eV with the Fermi level in mid-gap (−0.36 eV at the valence-band top and 0.27 eV at the conduction-band bottom), under the conditions of growth that favour the defect most, with chemical potentials, counted from the elements at 0 K, of −1.03 eV for N and −3.46 eV for O, in equilibrium with N₂ gas at 1000 K and 1 bar, solid BaGa₂O₄ (structure by analogy), solid CaO from the Materials Project and solid GaN from the Materials Project. Where the energy is below zero, the defect would form until it had moved the Fermi level.", "At a charge of −1 the defect can capture a hole from the valence-band top, which frees 2.86 eV. Its luminescence isn't settled, since its levels aren't, so these numbers are only for information. The atoms then move, by 3.1 amu^½ Å in mass-weighted distance, and give 1.08 eV to phonons, so the emission peaks at 1.79 eV. Of that relaxation, 0.45 eV is the correction for the cell's size, mostly for the ions' polarisation beyond it. The motion and its forces are only those within the cell. By the forces that set off that motion, the phonons' mean energy is 48 meV, and so the Huang–Rhys factor is 23. That makes the band 0.54 eV wide at half its height in the cold, and 0.63 eV at 300 K. The two states' parabolas cross 0.74 eV up, which is the classical barrier to capture without light. Any error in HSE06's gap passes into these energies.", "At a charge of +3 at least one starting structure didn't settle, or rearranged the whole cell, and is left out.", "These further numbers aren't settled. Another state at a charge of +3 isn't counted, since the whole cell rearranged. If it is counted, then by r²SCAN's own states, at +3, +2, +1, 0 and −1, (+3/+2) lies 1.10 eV above the valence-band top."]}, "run_times": {"this_property": ["Our DFT code, r²SCAN single point (14 atoms, 45 k-points): 12 s on 4 vCPUs (Intel Xeon).", "Our DFT code, HSE06 single point with band energies (14 atoms, 32 k-points, bands at 1 k-point): 92 s on 16 vCPUs (Intel Xeon).", "Our DFT code, r²SCAN single point with band energies (14 atoms, 144 k-points, bands at 4 k-points): 12 s on 4 vCPUs (AMD EPYC).", "Our DFT code, r²SCAN DFPT Γ-point phonons, permittivity and Born charges with their ground state (14 atoms, 45 k-points, further k-points of its own for the field's response): 32 s on 16 vCPUs (AMD EPYC).", "pydefect, finite-size charge corrections, 22 runs: 2 to 3 s each on 4 vCPUs, summing to 53 s.", "Its runs, timed or not, include those on the perfect crystal, and any on an element, but not those behind its hull of competing phases."]}}